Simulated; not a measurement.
{"formula": "Ba4Ge3S9Cl2", "space_group": "P6_3", "property": "the band gap as a Kohn–Sham gap plus an explicit derivative discontinuity", "method": {"name": "the GLLB-SC potential, starting from the crystal as relaxed in r²SCAN+rVV10", "program": "GPAW 26.7.0", "run_in": "GLLB-SC", "in_general": "Kuisma and colleagues' potential (2010) models exact exchange, and jumps when an electron is added. It runs self-consistently on the ground state's structure, in any antiferromagnetic order, without spin–orbit coupling. Against measured gaps (Tran and Blaha's list, 2017), at measured cells, ours err by 0.35 eV without bias for 29 common s–p semiconductors. They average 0.8 eV too high for 19 wide-gap insulators, and 0.9 too low for four copper(I) compounds. GPAW gives the levels and the discontinuity, and our own scripts find the band edges. Any check in JDFTx uses pseudopotentials from an atomic solver of our own, since it can't read GPAW's files."}, "structure": {"cell": {"a": 9.787, "c": 12.058}, "sites": [["Ba", "2b", "1/3", "2/3", 0], ["Ba", "6c", 0.076, 0.3294, 0.6836], ["Ge", "6c", 0.1154, 0.4459, 0.3524], ["S", "6c", 0.0707, 0.7535, 0.9393], ["S", "6c", 0.0863, 0.4241, 0.1738], ["S", "6c", 0.1147, 0.6635, 0.4164], ["Cl", "2a", 0, 0, 0.2196], ["Cl", "2b", "1/3", "2/3", 0.7411]], "relaxed_in": "r²SCAN+rVV10", "starting_structure": "a measured one from the Crystallography Open Database"}, "values": {"band_gap_in_GLLB-SC_in_eV": 4.55, "excess_of_the_least_direct_gap_over_the_band_gap_in_GLLB-SC_in_eV": 0.04}, "notes_on_the_results": {"notes": ["Band gap in GLLB-SC, by GPAW, on the structure that r²SCAN+rVV10 gave: 4.55 eV, indirect, from K to Γ. The least direct gap is 4.58 eV, at Γ.", "The Kohn–Sham levels lie 3.20 eV apart, and the derivative discontinuity raises the empty ones by 1.34 eV.", "Band gap in r²SCAN+rVV10 itself, by our DFT code in the ground state: 3.05 eV, indirect, from M to Γ."]}, "run_times": {"this_calculation": ["GPAW, GLLB-SC ground state and band-edge search (36 atoms, 18 k-points): 75 min on 16 vCPUs (Intel Xeon)."]}}